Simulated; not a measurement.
{"formula": "FrAmNb2O7", "space_group": "Pmc2_1", "property": "electric field gradients and quadrupole couplings", "method": {"name": "r²SCAN", "program": "dft", "known_error": "In our tests on 74 crystals, none a known magnet or with a U, 83 quadrupole couplings lay typically 10% from the measured ones, but small ones can be far off, and in four salts with nearly degenerate d orbitals Fe's Mössbauer splittings were mostly 1.6 to 3 times too large."}, "notes": ["The gradients are for atoms at rest. Vzz is the tensor's principal value of largest size. A coupling is the size of eQVzz/h, for the isotope's tabulated quadrupole moment Q (Stone, IAEA, INDC(NDS)-0833, 2021). A site's number counts its element's sites in the structure's order.", "Spin–orbit coupling is left out, which can move the gradients at and beside Am. In our tests it moved some heavy elements' by next to nothing, and Bi's in Bi₂Se₃ by over half.", "We haven't compared a gradient at Fr with measurement, so the known error doesn't cover it.", "The gradients are those of the magnetic state, whose order, uneven filling of the orbitals or slight distortion can give a site a gradient or an asymmetry that the structure's symmetry forbids. Where it makes a site's atoms differ, the largest is given. An NQR line leaves out the hyperfine field of that order, which would split it.", "The remaining notes are on the crystal's structure and ground state.", "Nearly all the compounds of Am and Fr from which the hull is built are copies of like elements' compounds, so a missing competing phase is likelier than usual.", "A partly filled 5f shell has several states in r²SCAN, and a calculation can end in one that is up to 0.1 eV per atom above the lowest, with another gap and another ranking of the magnetic orders. In our tests against measurement, r²SCAN bound trivalent americium too weakly, by about 0.8 eV for each Am atom, and tetravalent by 0.4. So it can make americium divalent where it really isn't.", "The ground state's moments on americium are the spins alone, without the orbital moments that spin–orbit coupling brings. In trivalent americium, the usual kind, the orbital moment cancels the spin, so americium may really have no moment.", "r²SCAN puts the filled 5f levels of americium too high and the empty ones too low, so the real gap may be much wider than r²SCAN's, as it was by 1.5 to 2 eV in our tests of three dioxides.", "r²SCAN can choose the wrong magnetic order, or give one to a crystal that really has none."], "caution": "Some of these results are doubtful; see the notes after them.", "structure": {"cell": {"a": 11.452, "b": 5.447, "c": 5.478}, "sites": [["Fr", "2a", 0, 0.2404, 0], ["Am", "2b", 0.5, 0.2444, 0.024], ["Nb", "4c", 0.3017, 0.2494, 0.49], ["O", "2b", 0.5, 0.1775, 0.4609], ["O", "4c", 0.1491, 0.2933, 0.4966], ["O", "4c", 0.3148, 0.0557, 0.1735], ["O", "4c", 0.3558, 0.4627, 0.7646]], "relaxed_in": "r²SCAN", "starting_structure": "a guess, made by putting other elements into another crystal's structure, with its cell estimated from like compounds, by learned potentials and a fit to DFT's volumes"}, "values": {"sites": {"Fr": {"Vzz_1e21_V_per_m2": 3.0, "asymmetry": 0.02}, "Am": {"Vzz_1e21_V_per_m2": null}, "Nb": {"Vzz_1e21_V_per_m2": -4.16, "asymmetry": 0.4, "Vzz_axis": "towards a neighbouring O", "isotope": "93Nb", "quadrupole_coupling_size_MHz": 32.2, "highest_NQR_line_MHz": 5.29}, "O1": {"Vzz_1e21_V_per_m2": 0.63, "asymmetry": 1.0, "isotope": "17O", "quadrupole_coupling_size_MHz": 0.393, "highest_NQR_line_MHz": 0.104}, "O2": {"Vzz_1e21_V_per_m2": -3.83, "asymmetry": 0.09, "isotope": "17O", "quadrupole_coupling_size_MHz": 2.37, "highest_NQR_line_MHz": 0.71}, "O3": {"Vzz_1e21_V_per_m2": 2.53, "asymmetry": 0.83, "isotope": "17O", "quadrupole_coupling_size_MHz": 1.57, "highest_NQR_line_MHz": 0.426}, "O4": {"Vzz_1e21_V_per_m2": -2.4, "asymmetry": 0.87, "isotope": "17O", "quadrupole_coupling_size_MHz": 1.48, "highest_NQR_line_MHz": 0.401}}}, "ground_state": {"method": "r²SCAN", "program": "dft", "energy_above_hull_meV_per_atom": 17, "magnetic_order": "ferromagnetic", "kind_of_order_is_decided_in_this_method": false}, "notes_on_the_results": {"notes": ["In 10²¹ V/m², Vzz comes out as −22.7 (asymmetry 0.74) at Am. That isn't given as a value, since the f shell may be partly filled, and this calculation can't be relied on for which of its orbitals are filled.", "By Löwdin's projections, Nb's d orbitals hold 3.07 electrons, and dxy + dx²−y² − (dxz + dyz)/2 − dz² is −0.23, with z along the axis of Vzz. These counts move charge from anions to cations, so they compare only between sites with like neighbours, and to about 0.03 electron. A positive imbalance makes Vzz more positive, but uneven p orbitals, which aren't counted, often outweigh it.", "Where the asymmetry is near 1, Vzz's sign and axis say little.", "The remaining notes are on the crystal's structure and ground state.", "The magnetic order is undecided, since the lowest states are too close to rank with confidence."]}, "run_times": {"this_property": ["r²SCAN single point with electric field gradients (22 atoms, 128 k-points, spin-polarised): 1.7 min on 16 vCPUs (Intel Xeon).", "r²SCAN single point (22 atoms, 128 k-points, spin-polarised): 1.8 min on 16 vCPUs (Intel Xeon).", "Together these used 56 vCPU-minutes."]}}